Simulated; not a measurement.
{"formula": "WNi3Rh", "space_group": "P2_1/m", "property": "electric field gradients and quadrupole couplings", "method": {"name": "r²SCAN", "program": "our DFT code", "known_error": "In our tests on 74 crystals, 83 quadrupole couplings of various elements lay typically 10% from the measured ones, and within 25% four times in five, though small ones can be far off."}, "notes": ["The gradients are for atoms at rest. Vzz is the tensor's principal value of largest size. A coupling is the size of eQVzz/h, for the isotope's tabulated quadrupole moment Q (Stone, IAEA, INDC(NDS)-0833, 2021). A site's number counts its element's sites in the structure's order.", "Spin–orbit coupling is left out, which can move the gradients at and beside W. In our tests it moved some heavy elements' by next to nothing, and Bi's in Bi₂Se₃ by over half.", "We haven't compared a gradient at W with measurement, so the known error doesn't cover it."], "caution": "Some of these results are doubtful; see the notes after them.", "values": {"sites": {"W": {"Vzz_1e21_V_per_m2": -4.27, "asymmetry": 0.47}, "Ni1": {"Vzz_1e21_V_per_m2": -2.01, "asymmetry": 0.62, "Vzz_axis": "at 77° to its shortest bond (to W)", "isotope": "61Ni", "quadrupole_coupling_size_MHz": 7.87, "highest_NQR_line_MHz": 4.18}, "Ni2": {"Vzz_1e21_V_per_m2": 1.35, "asymmetry": 0.69, "Vzz_axis": "along b", "isotope": "61Ni", "quadrupole_coupling_size_MHz": 5.29, "highest_NQR_line_MHz": 2.85}, "Ni3": {"Vzz_1e21_V_per_m2": -2.38, "asymmetry": 0.91, "Vzz_axis": "at 74° to its shortest bond (to Ni)", "isotope": "61Ni", "quadrupole_coupling_size_MHz": 9.33, "highest_NQR_line_MHz": 5.27}, "Rh": {"Vzz_1e21_V_per_m2": -1.75, "asymmetry": 0.69}}}, "structure": {"cell": {"a": 4.516, "b": 4.17, "c": 6.77, "beta": 108.61}, "sites": [["W", "2e", 0.0601, 0.25, 0.3042], ["Ni", "2e", 0.2619, 0.25, 0.6915], ["Ni", "2e", 0.6673, 0.25, 0.5095], ["Ni", "2e", 0.8736, 0.25, 0.8975], ["Rh", "2e", 0.4634, 0.25, 0.1083]], "relaxed_in": "r²SCAN", "starting_structure": "a calculated one from the Alexandria database"}, "ground_state": {"method": "r²SCAN", "program": "our DFT code", "energy_above_hull_meV_per_atom": 50, "magnetic_order": "none"}, "notes_on_the_results": {"notes": ["By Löwdin's projections, Ni1's d orbitals hold 8.80 electrons, and dxy + dx²−y² − (dxz + dyz)/2 − dz² is −0.06, with z along the axis of Vzz; Ni2's d orbitals hold 8.80 electrons, and dxy + dx²−y² − (dxz + dyz)/2 − dz² is +0.02, with z along the axis of Vzz; Ni3's d orbitals hold 8.80 electrons, and dxy + dx²−y² − (dxz + dyz)/2 − dz² is −0.10, with z along the axis of Vzz. These counts move charge from anions to cations, so they compare only between sites with like neighbours, and to about 0.03 electron. A positive imbalance makes Vzz more positive, but uneven p orbitals, which aren't counted, often outweigh it.", "The gradient at Ni1, Ni2 and Ni3 is less sure than the known error says. In our repeats of gradients over 0.3 × 10²¹ V/m² that passed our other checks, our DFT code's and VASP's sizes differed by over a quarter at 17 of 48 sites of Ni and 12 of 44 of Ir, against 4% of all others.", "At W and Rh, a coarser mesh of k-points may change the gradient by up to a quarter, or by 0.04 × 10²¹ V/m² where it is small.", "Where the asymmetry is near 1, Vzz's sign and axis say little."]}, "run_times": {"this_property": ["Our DFT code, r²SCAN single point with electric field gradients, 2 runs (10 atoms): 47 s (3,276 k-points) and 62 s (1,500 k-points) on 16 vCPUs.", "Our DFT code, r²SCAN single point (10 atoms, 720 k-points): 21 s on 16 vCPUs (AMD EPYC).", "Together these used 35 vCPU-minutes."]}}